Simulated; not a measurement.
{"property": "capture of carriers at a defect's level", "host": "silicon", "formula": "Si", "space_group": "Fd-3m", "defect": "an interstitial Au", "symbol": "Au_i", "level": "(0/-1)", "method": "Every value is calculated by DFT, and not measured, in our plane-wave PAW DFT code. Each is under its method's name: the screened hybrid HSE06; DD-r²SCAN, which is r²SCAN with a share of 1/ε∞ = 0.089 of unscreened exact exchange; the middle-range hybrid HISS; or plain r²SCAN, whose gap is too narrow. The cell has 216 sites, on r²SCAN's lattice, with a shifted 2×2×2 k-mesh and smooth cutoffs centred on 330 eV (HSE06 and HISS) and 420 eV (DD-r²SCAN and r²SCAN). Each charge's start came from a search of many sites, shapes and spins in r²SCAN and HSE06. HSE06 relaxed those starts. To find two states that a downhill path joins, one charge's structure is then given the other charge and relaxed. Each method relaxed both states at those spins, and followed each along the line through the minima, with closed shells kept unpolarised. Lower electronic states were searched for at both minima's structures, and not at the other points. The points take a looser SCF tolerance than the default, which moved a test's energy by under 0.2 meV. Where the carrier leaves its orbital on the defect, the difference of the two curves is extended as a straight line. Levels have Kumagai and Oba's correction (Phys. Rev. B 89, 195205), and count from that method's own band edges. Cross-sections follow Alkauskas, Yan and Van de Walle (Phys. Rev. B 90, 075202), on each method's anharmonic curves. All take HSE06's electron–phonon coupling with the bands within 26 meV of the edge, uncorrected for the cell's charge, and a point charge's Sommerfeld factor at HSE06's harmonic mean mass. That analysis is by our own code. There is no spin–orbit coupling, dispersion term, vibrational entropy or narrowing of the gap by vibrations.", "lab_check": {"result": "This kind missed most of the marks that were set before it was compared with measurements. Only its levels passed. The figures are HSE06's, mostly for Si, Ge and GaN, and no gate oxide or silicon nitride was checked.", "levels": "Passed in HSE06 and DD-r²SCAN, and missed in the other two. 55 of 57 were found, and missed by 0.13 eV on average (10% of the gap), and by up to 0.67. DD-r²SCAN's missed by 0.13, HISS's by 0.18 and r²SCAN's by 0.28. Differences within a host missed by 0.14 eV, which is 90% of their mean size, though those over 0.2 eV had the right sign in 93% of pairs. The only three in oxides (Ga₂O₃ and ZnO) were all about 0.4 eV too shallow (34 to 71% of their depth). HSE06's gaps of GaN and AlN are 8% too narrow, and the other hybrids' 5 to 16% too wide. Oxides' gaps may be further off.", "relaxation_energies": "Missed. 20 were too large by 0.17 eV on average (53% of the measured mean), as an offset and not a factor, and the other hybrids' were larger still. In GaN about 0.07 eV of that comes from how the measured ones are defined. Changes within a host were good to 28%, and those over 0.1 eV had the right sign in 96% of pairs. Ten phonon energies were 37% too low, largely as they leave out the ions beyond the cell.", "light": "Missed. All 16 energies were too low, by 0.45 eV on average (17%; DD-r²SCAN's missed by 12% and HISS's by 11%) and by up to 1.3 in ZnO, though changes over 0.2 eV within a host all had the right sign. Ten widths in GaN were within 11% on average, but their order was unreliable.", "cross_sections": "Missed badly. 30 of 44 got a value. The 16 that release under three times their relaxation energy were off by a median factor of 10, and by up to 10⁵. The other 14 were off by a median factor of about 6,000, and by up to 10¹⁰ or more, nearly all too low, as were all 7 at attractive centres.", "barriers": "Missed. The cross-sections' own had a value for only 11, which missed by 0.02 eV on average, or as much as their size. Of the 16 classical barriers on the curves, 8 were under 0.1 eV, and the rest were 0.12 to 2.3 eV. So a high barrier or a small cross-section here doesn't show that the real capture is slow."}, "known_error": "A random sample, of 69 levels of 25 defects, was repeated in HSE06 in a cell about twice as large, at one k-point. In gaps over 2 eV the levels moved by 0.3% of the gap on average, the relaxation energies by 1.5% of their mean and the barriers by 5% of theirs. In narrower gaps those were 1.3%, 7% and 27%, the last mostly in a few cases. Cross-sections typically moved under twofold, but at worst by over 10⁵ (in Ge). By the later, fuller set of those repeats, about one in nine distances between the minima, and one in seven Huang–Rhys factors, moved by 10% or more. Searching 26 crossings in all coordinates changed their barriers by about 20% of their mean, and lowered 5 by over 0.1 eV. In a small cell, VASP's HSE06 repeated 172 sums of the two relaxation energies to 0.3% of their mean in the wider gaps, and to 0.5% in the narrower. In one more it ended in another electronic state, and was 55% higher. A barrier that rests on an extended curve is rough. Searching 47 defects again, with three times the random moves, found a state that was over 0.1 eV lower at 5 of their 154 stable charges (3%), all in oxides.", "definitions": "Q is the mass-weighted distance along the straight line from the higher charge's minimum (x = 0) to the lower's (x = 1). A charge's relaxation energy is its energy at the other's structure above its own minimum. Its phonon energy is from the cell's curvature along Q about that minimum, and its Huang–Rhys factor counts the phonons in its relaxation. A barrier on the curves is the least classical energy at which the two states meet, with the carrier at its band's edge. Tunnelling or a crossing off the line can make a real activation energy far lower, and a repulsive centre's field adds to it. Marcus's is (released − λ)²/4λ, for the mean relaxation energy λ, where the two are within twofold. A capture is inverted if it releases more than the final charge's relaxation energy. Light's energies are vertical ones, between the level and that band's edge. They're given where they lie in the gap and both charges keep the carrier on the defect, and don't show that it glows. A width is at half height, for a Gaussian. It takes one vibration along the line for all those in the cell, and so is narrower than they would give wherever soft and stiff ones both take part. A cross-section is for direct capture by many phonons alone, into one final structure, and is the coefficient over √(3kT/m), with the density-of-states mass. It leaves out capture through excited or hydrogen-like states, other vibrations, Auger capture and light, so a real one can be far larger. The carrier is taken to be in its band, though many oxides trap holes by themselves. A host's atom between the sites, with an empty site beside it, has sometimes just swung aside by about 1 Å, with its bonds whole. A small v is a vacancy.", "notes_with_values_in_HSE06_unless_they_name_another_method": ["Some of these results are doubtful; see the notes after them."], "band_gap_eV": {"HSE06": 1.14, "DD-r²SCAN": 1.15, "HISS": 1.42, "r²SCAN": 0.77}, "level_above_valence_band_eV": {"HSE06": 0.69, "DD-r²SCAN": 0.71, "HISS": 0.96, "r²SCAN": 0.72}, "distance_between_the_minima_u½Å": {"HSE06": 23.65, "DD-r²SCAN": 24.22, "HISS": 23.58, "r²SCAN": 36.28}, "longest_move_of_an_atom_Å": {"HSE06": 1.58, "DD-r²SCAN": 1.62, "HISS": 1.58, "r²SCAN": 2.44}, "states": [{"charge": 0, "net_spin_μB": 1, "structure_in_HSE06": "One Au lies between the sites, with 6 Si at 2.36 to 2.71 Å. Of the host's other atoms, these have drawn apart: Si–Si from 2.36 to 3.65 Å.", "relaxation_is_a_rough_one_from_an_extended_curve_in": "r²SCAN", "relaxation_energy_eV": {"HSE06": 0.41, "DD-r²SCAN": 0.42, "HISS": 0.53, "r²SCAN": 0.75}, "phonon_energy_meV": {"HSE06": 9, "DD-r²SCAN": 10, "HISS": 10, "r²SCAN": 16}, "Huang_Rhys_factor": {"HSE06": 43.0, "DD-r²SCAN": 43.0, "HISS": 55.0, "r²SCAN": 48.0}}, {"charge": -1, "net_spin_μB": 0, "structure_in_HSE06": "One Si lies between the sites, with 1 Au at 2.31 Å and 9 Si at 2.51 to 3.04 Å. One Au lies 0.42 Å from a 4-fold site of Si, with 5 Si at 2.29 to 2.60 Å. Those two atoms are 2.31 Å apart.", "relaxation_is_a_rough_one_from_an_extended_curve_in": "HSE06, DD-r²SCAN, HISS and r²SCAN", "relaxation_energy_eV": {"HSE06": 0.69, "DD-r²SCAN": 0.65, "HISS": 0.72, "r²SCAN": 1.16}, "phonon_energy_meV": {"HSE06": 11, "DD-r²SCAN": 12, "HISS": 12, "r²SCAN": 13}, "Huang_Rhys_factor": {"HSE06": 60.0, "DD-r²SCAN": 55.0, "HISS": 62.0, "r²SCAN": 87.0}}], "electron_capture": {"reaction": "Au_i(0) + e⁻ → Au_i(-1)", "centre": "neutral", "energy_released_eV": {"HSE06": 0.45, "DD-r²SCAN": 0.44, "HISS": 0.46, "r²SCAN": 0.06}, "barrier_on_the_curves_eV": {"HSE06": 0.27, "DD-r²SCAN": 0.29, "HISS": 0.27, "r²SCAN": "not found, as too few points count"}, "Marcus's_barrier_eV": {"HSE06": 0.0, "DD-r²SCAN": 0.0, "HISS": 0.01, "r²SCAN": 0.21}, "absorbed_light_that_frees_the_carrier_eV": {"HSE06": 0.86, "DD-r²SCAN": 0.86, "HISS": 0.99}, "no_cross_section": "No usable electron–phonon coupling was obtained."}, "hole_capture": {"reaction": "Au_i(-1) + h⁺ → Au_i(0)", "centre": "attractive", "energy_released_eV": {"HSE06": 0.69, "DD-r²SCAN": 0.71, "HISS": 0.96, "r²SCAN": 0.72}, "barrier_rests_on_an_extended_curve_in": "r²SCAN", "barrier_on_the_curves_eV": {"HSE06": "not found, as the level stops moving", "DD-r²SCAN": "not found, as the level stops moving", "HISS": "not found, as the level stops moving", "r²SCAN": "0.0 to 0.4, by where the extension begins"}, "Marcus's_barrier_eV": {"HSE06": 0.01, "DD-r²SCAN": 0.01, "HISS": 0.05, "r²SCAN": 0.01}, "emitted_light_eV": {"HSE06": 0.28, "DD-r²SCAN": 0.29, "HISS": 0.44}, "no_cross_section": "No usable electron–phonon coupling was obtained."}, "agreement_between_methods": {"the_level_lies": {"in the gap's upper half": "HSE06, DD-r²SCAN, HISS and r²SCAN"}, "the_electron's_capture_is": {"not inverted": "HSE06, DD-r²SCAN, HISS and r²SCAN"}, "the_hole's_capture_is": {"inverted": "HSE06, DD-r²SCAN and HISS", "not inverted": "r²SCAN"}, "range_of_λ_among_the_hybrids_as_percent_of_its_mean": 15}, "atoms_in_HSE06": {"orbital_that_takes_the_carrier": "By Löwdin's projections at x = 0.5 and one k-point, which can make like atoms differ, it has 30% on Si2 (mostly p) and 14% on Si1 (mostly p), and 8% on the half of the atoms that is furthest from the defect.", "bonds_and_near_distances_that_change_most_Å_from_0_to_-1": ["Si8–Au1 4.180 → 2.596", "Si6–Au1 2.714 → 4.292", "Si5–Au1 2.713 → 3.867", "Si4–Au1 2.552 → 3.615", "Si2–Si9 3.523 → 2.636", "Si7–Au1 3.417 → 2.590"], "columns": "atom | place at x = 0, in Å from the defect's middle | move to x = 1, in Å | moments at x = 0 and 1, in μB", "nearest_atoms": ["Au1 | 0.00 0.00 0.00 | -0.42 1.42 0.57 | 0.04 0.00", "Si1 | 1.07 0.02 2.11 | -0.17 0.07 -0.21 | 0.11 0.00", "Si2 | -1.07 2.11 0.02 | -0.69 0.64 -0.78 | 0.12 0.00", "Si3 | -2.24 0.39 -1.16 | 0.17 -0.11 0.08 | 0.01 0.00", "Si4 | 2.24 -1.16 0.39 | -0.11 0.02 -0.02 | 0.01 0.00", "Si5 | -0.70 -1.01 -2.42 | 0.04 -0.04 0.03 | 0.02 0.00", "Si6 | 0.71 -2.42 -1.01 | 0.00 0.01 0.00 | 0.02 0.00", "Si7 | 0.67 3.17 -1.09 | 0.05 -0.10 0.02 | 0.02 0.00", "Si8 | -2.11 3.14 1.78 | 0.04 -0.08 -0.07 | 0.02 0.00", "Si9 | -3.51 1.76 -2.50 | 0.06 -0.13 0.05 | 0.01 0.00"]}, "curves_in_HSE06": {"columns": "x | Q in u½Å | the cell's energy in eV above its own minimum, of Au_i(0) | of Au_i(-1). Brackets mark a point that the curve leaves out, as one charge's electrons are changing their state there or before it, and a dash one that wasn't obtained.", "points": ["-0.46 | -10.93 | 2.696 | –", "-0.38 | -8.96 | 1.489 | (2.123)", "-0.28 | -6.59 | 0.660 | (1.300)", "-0.17 | -4.09 | 0.215 | (0.857)", "0.00 | 0.00 | 0.000 | (0.621)", "0.10 | 2.37 | 0.051 | (0.634)", "0.20 | 4.73 | 0.171 | 0.685", "0.30 | 7.10 | 0.312 | 0.722", "0.40 | 9.46 | 0.437 | 0.714", "0.50 | 11.83 | 0.525 | 0.653", "0.60 | 14.19 | 0.567 | 0.542", "0.70 | 16.56 | 0.558 | 0.391", "0.80 | 18.92 | 0.506 | 0.220", "0.90 | 21.29 | 0.440 | 0.069", "1.00 | 23.65 | (0.409) | 0.000", "1.15 | 27.22 | (0.572) | 0.246", "1.23 | 29.05 | – | 0.633", "1.32 | 31.25 | – | 1.442", "1.41 | 33.32 | – | 2.655"]}, "host_crystal": {"primitive_cell_Å": ["0.0000 2.7221 -2.7221", "-2.7221 -2.7221 0.0000", "0.0000 2.7221 2.7221"], "supercell_matrix": [[-3, -6, -3], [-3, 0, 3], [-3, 0, -3]], "nearest_image_Å": 16.3, "means_over_directions_in_HSE06": {"optical_permittivity": 11.22, "static_permittivity": 11.2}, "masses_of_one_band_and_valley_in_HSE06": {"electron": {"density_of_states": 0.32, "harmonic_mean": 0.26}, "hole": {"density_of_states": 0.57, "harmonic_mean": 0.22}}}, "notes_on_the_results": {"notes_with_values_in_HSE06_unless_they_name_another_method": ["This Au_i(0) lies 0.24 eV above the lowest that was found at that charge, and so is metastable. The level between the two charges' lowest states is at 0.93 eV from the valence band's edge.", "Au_i(0) is never the lowest charge (a negative U), by at least 0.01 eV: +1 and -1 are equal at 0.94 eV from the valence band's edge.", "In Au_i(-1) the added Au has taken a site of Si, and the atom between the sites is the Si that it ousted.", "In HSE06, DD-r²SCAN and HISS the level stops moving along the line before it reaches the valence band. An excited state, which an extended curve may follow, or other motions could still take it there, so this doesn't show that holes are captured slowly.", "In HSE06, DD-r²SCAN, HISS and r²SCAN the curves leave out one or more points at or between the minima, from where the energy or slope breaks from their trend, so barriers beyond that are less sure.", "In HSE06, DD-r²SCAN and r²SCAN a curve has a hump between the minima, so the straight line is a poor path, and its barriers, phonon energies and cross-sections may be far off.", "In HISS an atom moves by over 0.6 Å, so one straight vibration describes the change only roughly.", "In r²SCAN an atom ended over 0.25 Å from its start, so the values are for another structure than HSE06's.", "In r²SCAN the range of the hole's barrier includes an extension from a point at which two orbitals seem to mix, which tends to be too high."]}, "run_times": ["HSE06 relaxation and search for lower electronic states in our DFT code, 4 runs (217 atoms): 28 to 55 s each on one H200.", "HSE06 in our DFT code: both charges' relaxations, the points of both curves, and the searches for lower electronic states (217 atoms): 345 s on one H200.", "HSE06 relaxation of the perfect supercell, and band edges in the primitive cell, in our DFT code (216 atoms): 14 s on one H100.", "HSE06 electron–phonon couplings with the band edges in our DFT code (217 atoms): 231 s on one H200.", "DD-r²SCAN in our DFT code: both charges' relaxations, the points of both curves, and the searches for lower electronic states (217 atoms): 747 s on one H200.", "DD-r²SCAN relaxation of the perfect supercell, and band edges in the primitive cell, in our DFT code (216 atoms): 18 s on one H100.", "HISS in our DFT code: both charges' relaxations, the points of both curves, and the searches for lower electronic states (217 atoms): 472 s on one H200.", "HISS relaxation of the perfect supercell, and band edges in the primitive cell, in our DFT code (216 atoms): 37 s on one H200.", "r²SCAN in our DFT code: both charges' relaxations, the points of both curves, and the searches for lower electronic states (217 atoms): 3,797 s on 32 vCPUs (AMD EPYC).", "r²SCAN relaxation of the perfect supercell, and band edges in the primitive cell, in our DFT code (216 atoms): 38 s on 32 vCPUs (AMD EPYC)."]}